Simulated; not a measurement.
{"formula": "Mg8CuAu2", "space_group": "Immm", "property": "optical response and colour of a metal", "method": {"name": "r²SCAN", "program": "dft", "known_error": "In our tests on 21 metals, its reflectance near 633 nm missed the measured one by 4 percentage points in the median, but by 19 to 28 in copper, TiN and AuAl₂, and in an earlier test by 38 in VN."}, "notes": ["The spectrum is that of independent particles, without local fields or spin–orbit coupling. The free electrons' damping isn't calculated, but taken as 0.1 eV. The transitions between bands are smeared by 0.1 eV, and their lifetimes, which would smooth peaks and dips, are left out.", "A reflectance is a flat surface's at normal incidence, and the colour is that of its mirror reflection in daylight. They and ε are means over polarisations. The film is free-standing and has that mean ε, and the sunlight is AM1.5G. The sphere is far smaller than the wavelength, and a value for a range is a mean over photon energy. The dip is the lowest clear local minimum from 390 to 750 nm, and its place is only rough.", "The lowest plasmon is taken as the first energy at which ε₁ rises through zero with an ε₂ under 2, or under 5 if that zero is sharp. The strongest peak of energy loss can lie far higher. Over 8 eV ε₁ often grazes zero, so the plasmon can be many eV wide, and another zero could have counted. Its energy hasn't been tested against measurement."], "structure": {"cell": {"a": 4.495, "b": 7.531, "c": 12.42}, "sites": [["Mg", "4g", 0, 0.3095, 0], ["Mg", "4i", 0, 0, 0.1414], ["Mg", "8l", 0, 0.2208, 0.3422], ["Cu", "2b", 0, 0.5, 0.5], ["Au", "4j", 0.5, 0, 0.3076]], "relaxed_in": "r²SCAN", "starting_structure": "a calculated one from the Alexandria database"}, "values": {"unscreened_plasma_energy_of_free_electrons_eV": 6.05, "least_unscreened_plasma_energy_over_polarisations_eV": 5.77, "polarisation_of_plasmon_and_onset": "along a", "lowest_plasmon_eV": 10.94, "interband_onset_eV": null, "reflectance_percent": {"450 nm": 75, "550 nm": 73, "633 nm": 68, "650 nm": 66}, "permittivity_at_633_nm": {"ε1": -13, "ε2": 27}, "dip_in_reflectance": {"wavelength_nm": 700, "reflectance_percent": 64}, "interband_ε2": {"0.5 eV": 93, "0.75 eV": 61, "1 eV": 35, "1.25 eV": 24, "1.5 eV": 19, "2 eV": 26, "3 eV": 7.9, "5 eV": 1.8}, "plasmonic_quality_−ε1/ε2_at_633_nm": 0.49, "colour_CIELAB": {"L*": 88, "a*": -2, "b*": -2, "C*": 3}, "sunlight_absorbed_by_an_opaque_piece_percent": 25, "daylight_through_a_10_nm_film_percent": 18, "width_of_hyperbolic_range_eV": 0.0, "absorption_of_a_small_sphere_in_water_um2_per_um3": {"400 to 700 nm": 11, "700 to 1350 nm": 4.0}, "mean_interband_ε2_from_800_to_2500_nm": 42}, "ground_state": {"method": "r²SCAN", "program": "dft", "energy_above_hull_meV_per_atom": 64, "magnetic_order": "none"}, "notes_on_the_results": {"notes": ["The free electrons' plasma energy is 6.05 eV (6.5 along a, 5.8 along b and 5.8 along c). The plasmon is given for light polarised along a, where the crystal conducts best. With the transitions between bands, the lowest plasmon lies at 10.94 eV, where that polarisation's ε₁ rises through zero and ε₂, with the free electrons' part, is 0.75.", "Up to 8 eV, the mean ε₂ of the transitions between bands has a local peak of 27 at 1.9 eV. For light polarised along a, the ε₂ of the transitions between bands is already over 1 at 0.3 eV, the lowest energy that is looked at, so no onset is given. A clear window, in which it stays under 1 just above the plasmon, is looked for only where the plasmon lies under 5 eV.", "At 633 nm, by axis, ε is −6.9 + 23i along a, −14 + 30i along b and −19 + 29i along c. Depending on the polarisation, it reflects 62% along a, 69% along b and 73% along c, a contrast of 11 points.", "Between 0.5 and 5 eV, a small sphere of it in water absorbs with its most prominent peak at 4.92 eV, where its cross-section for each volume is 287 μm² per μm³ and ε is −3.5 + 1.7i for the polarisation that absorbs most. The sphere's plasmon needs ε₁ near −3.5 and a small ε₂."]}, "run_times": {"this_property": ["r²SCAN single point with independent-particle optics (11 atoms, 300 k-points, 150-point k-mesh for the optics, 132 bands, k·p interpolation between the k-points): 3.2 min on 4 vCPUs (Intel Xeon)."]}}